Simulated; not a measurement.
{"fragment": "H", "formula": "H", "covered_by": "Si*, 18 in the cell, or 16.2 a nm²", "face": "Mo(321)", "about": "Part of a network of reactions for the thermal atomic layer deposition of Mo on itself. The slab was cut from the crystal at rev-vdW-DF2's lattice (a = 3.149 Å), and is 8.2 Å thick, with its lowest 45% of atoms held. It has narrow (110) terraces, between close-packed steps. In rev-vdW-DF2's tests of this slab with Cl, CO and an adatom, a finer k-mesh than the energies' moved an energy of adsorption by up to 0.02 eV (0.9%), a wider cell (where the site was the same) by 0.010 eV (0.5%), and more held layers by 0.007 eV (0.4%), where the percentages are of those energies' mean size.", "method": "Plane-wave PAW DFT in our DFT code. rev-vdW-DF2 made the structures and vibrations, from starts that learned potentials proposed, and r²SCAN+rVV10, optB88-vdW and RPBE are single points on those structures. optB88-vdW is close kin to rev-vdW-DF2, so their agreement shows little. RPBE has no dispersion, so it binds large fragments too weakly, to the slab and to each other. A star marks what is adsorbed. Energies are electronic, with no zero-point energy unless they say so. PET-MAD ran with D3 dispersion. The slab is Mo66, with its lowest 30 atoms held, in a cell of 1.11 nm² by 25 Å, with a dipole correction. Its k-mesh is 2×2 shifted for structures and 3×3 for energies, which are extrapolated from a Gaussian smearing of 0.2 eV. Each energy had a search for lower electronic states. rev-vdW-DF2's also tested for a magnet, and the other methods have spin only where it found one. In a bond or a structure the slab's atoms are marked (s) and the layer's (l), and z is from the slab's highest atom under the layer alone. Atoms count as bonded within 1.22 times the sum of their covalent radii plus 0.1 Å, and hollows of different stacking aren't told apart. Wavenumbers are with the slab held still, so by the reduced mass the stretch of a bond to one of its atoms is too low, by up to about half where that atom is much the lighter. The layer is held still too, so the stretch of a heavy atom's bond to one of its light atoms can be several times too low. The layer serves as the surface. Its atoms stay near their places in the lowest arrangement found in which all touch the slab, and none of the slab's moves by over about 1.8 Å. Each energy is taken against that layer alone. Whatever the equation names is added to the whole layer. Whether such a layer would form, or last at a process's temperature, isn't tested here.", "the_layer_alone_in_rev-vdW-DF2": {"copies_by_their_bonds": {"Si to 3 Mo": 5, "Si to 2 Mo": 4, "Si to 6 Mo": 4, "Si to 1 Mo": 2, "Si to 4 Mo": 2, "Si to 5 Mo": 1}, "contacts_of_bonding_length_between_copies": {"Si–Si": 29}}, "known_errors": ["Against 9 binding energies of H, O and small molecules on Ru, Rh and Ir, derived from measurements, the mean absolute error was 0.33 eV (29% of the mean size) in rev-vdW-DF2, 0.49 (43%) in r²SCAN+rVV10, 0.33 (29%) in optB88-vdW and 0.29 (25%) in RPBE. In rev-vdW-DF2, all of them were too strong. RPBE's error is mostly that of NH₃ and two alkanes, which it binds too weakly or not at all. In rev-vdW-DF2, 7 differences between them of over 0.2 eV (0.61 on average) were 25% off, and 100% had the right sign. So rev-vdW-DF2 missed our pass mark (0.2 eV and 25%, with differences under 50% off and 85% right in sign). Trends between faces are barely tested. No measured case had a halogen, a precursor or a large ligand, or was on Mo or a compound.", "That check is of clean faces. Among spectators only two values were checked, water's binding among O on Ru and CO's barrier to burning among O on Rh (with 0.44 of a layer, against the measured 0.5), and the mean absolute error was 0.18 eV (20% of the mean size) in rev-vdW-DF2, 0.33 (37%) in r²SCAN+rVV10, 0.18 (21%) in optB88-vdW and 0.27 (30%) in RPBE. These are too few for a pass.", "A lower arrangement may exist. A fragment that is no step's reactant has seldom had such a start.", "Of 161 random states and tops on covered faces, a search twice as long from another seed found one lower by over 0.1 eV for 29 (18%), by 1.12 eV at most, and only a higher one for 25. It found one for 1 of the 2 that had none.", "In 14 random cases with no spin in the narrower cells, VASP's r²SCAN+rVV10 gave the saddles' heights over their two ends within 0.008 eV of this program's on average (1.0% of their mean size), and 0.04 eV at worst."], "search": "The learned potential PET-MAD relaxed 32 starts. Another learned potential relaxed the lowest again, with more starts. DFT relaxed 3 of the proposed structures.", "reaction": "0.5 H2(g) → H*", "its_energy_eV": {"covered": {"rev-vdW-DF2": -0.17, "r²SCAN+rVV10": -0.3, "optB88-vdW": -0.18, "RPBE": -0.08, "range": "0.22 eV, 121% of their mean size (0.13 eV without RPBE)", "signs": "agree"}, "clean": {"rev-vdW-DF2": -0.77, "r²SCAN+rVV10": -0.9, "optB88-vdW": -0.75, "RPBE": -0.69}}, "rise_from_the_clean_face_eV": {"rev-vdW-DF2": 0.6, "r²SCAN+rVV10": 0.6, "optB88-vdW": 0.58, "RPBE": 0.61, "range": "0.03 eV, 5% of their mean size (0.02 eV without RPBE)", "signs": "agree"}, "in_rev-vdW-DF2": {"bonded": "H to 1 Si", "bonded_on_the_clean_face": "H to 2 Mo", "bonds_to_the_slab_Å": {"H1–Si(l)": [1.5]}, "bader_charge_e": -0.61, "work_function_eV": {"the_layer_alone": 4.81, "with_it": 4.72}, "wavenumbers_cm-1": "470 559 2041", "structure_Å": "H1 0.00 0.00 3.29; Si(l) -0.25 0.50 1.90"}, "run_times": ["a search for a fragment's layers with the learned potential PET-MAD (92 atoms): 1,812 s on 16 vCPUs (AMD EPYC).", "anneals by molecular dynamics, and relaxations with a learned potential, and not DFT (84 atoms): 105 s on one shared H100.", "relaxations with a learned potential, and not DFT, 2 runs (84 to 85 atoms): 1 to 6 s each on one shared H100.", "rev-vdW-DF2 relaxation of a slab in our DFT code, 8 runs (84 to 85 atoms): 90 to 318 s each on 16 vCPUs (AMD EPYC, Intel Xeon).", "rev-vdW-DF2 single point on a slab in our DFT code, with a search for lower electronic states, 3 runs (84 to 85 atoms): 36 to 701 s each on 16 vCPUs (AMD EPYC).", "a search for a fragment's poses with the learned potential PET-MAD (85 atoms): 65 s on 16 vCPUs (Intel Xeon).", "r²SCAN+rVV10 single point on a slab in our DFT code, with a search for lower electronic states, 2 runs (84 to 85 atoms): 276 to 494 s each on 16 vCPUs (AMD EPYC, Intel Xeon).", "optB88-vdW single point on a slab in our DFT code, with a search for lower electronic states, 2 runs (84 to 85 atoms): 64 to 110 s each on 16 vCPUs (AMD EPYC, Intel Xeon).", "RPBE single point on a slab in our DFT code, with a search for lower electronic states, 2 runs (84 to 85 atoms): 58 to 60 s each on 16 vCPUs (AMD EPYC).", "rev-vdW-DF2 force constants of an adsorbate by finite differences in our DFT code (85 atoms): 98 s on 16 vCPUs (AMD EPYC)."]}